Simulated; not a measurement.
{"formula": "V3Ge", "space_group": "Pm-3n", "property": "surface energy and work function", "of": {"face": "(1 1 0)", "termination": "half a plane of Ge, with V at 0.84 Å beneath it as cut"}, "method": {"name": "r²SCAN on a slab", "program": "dft", "known_error": "In our r²SCAN tests on four faces of Fe and Ni, work functions were 0.25 to 1.0 eV too low, and Fe's mean surface energy matched measurement; other magnets' are untested."}, "notes": ["The slab was started in the crystal's magnetic order, and no other was tried at the face.", "The surface stress is rough: in our test on one face of a metal, it went from 0.8 to 1.9 N/m with the mesh and the thickness.", "The cut leaves half of one plane on each side, and a face that ends in a whole plane can have very different values.", "The slab is bare and stoichiometric. A learned potential (PET-OMat) chose its cut and starting positions, from which r²SCAN relaxed it. A reconstruction may have been missed, and no other thickness was tried."], "caution": "Some of these results are doubtful; see the notes after them.", "values": {"surface_energy_J_per_m2": 2.37, "work_function_eV": 4.51, "tensile_surface_stress_averaged_over_directions_N_per_m": 2.0, "outer_atoms_move_out_from_slab_middle_A": {"Ge": -0.1}}, "structure": {"cell": {"a": 4.735}, "sites": [["V", "6c", 0.25, 0, 0.5], ["Ge", "2a", 0, 0, 0]], "relaxed_in": "r²SCAN", "starting_structure": "a measured one from the Crystallography Open Database", "slab": {"atoms": 32, "thickness_A": 13.4, "surface_cell": {"a": 4.74, "b": 6.7, "gamma": 90.0}}}, "ground_state": {"method": "r²SCAN", "program": "dft", "energy_above_hull_meV_per_atom": 0, "magnetic_order": "ferromagnetic", "kind_of_order_is_decided_in_this_method": false}, "notes_on_the_results": {"notes": ["The cut breaks 37.8 V–Ge (2.65 Å) and 31.5 V–V (2.37 to 2.90 Å) bonds per nm², for the two new faces together.", "Another cut of this face gives 2.37 J/m², as the mean of its two sides.", "Another cut of this face, which the learned potential puts about as low or lower, wasn't calculated to the end or failed a check.", "The remaining notes are on the crystal's structure and ground state.", "The magnetic order is undecided, since the lowest states are too close to rank with confidence. DFT often gives a metal weak moments that the real one lacks, so this one's may not be real."]}, "run_times": {"this_property": ["The learned potential PET-OMat, first guess at the structure, which DFT may not use (8 atoms): 9 s on 4 vCPUs (Intel Xeon).", "The learned potential PET-OMat, screening and relaxations of candidate slabs, 3 runs (at most 96 atoms): from 58 s (1 face) to 89 s (8 faces) on 16 vCPUs, summing to 3.6 min.", "r²SCAN relaxation in a fixed cell, 5 runs (spin-polarised, cell with vacuum): from 9.1 min (24 atoms, 64 k-points, 5 steps) to 38 min (48 atoms, 36 k-points, 5 steps) on 16 vCPUs (AMD EPYC), summing to 92 min.", "r²SCAN single point, 7 runs (spin-polarised): from 2.2 min (16 atoms, 1,134 k-points) to 19 min (48 atoms, 81 k-points, cell with vacuum) on 16 vCPUs, summing to 56 min.", "r²SCAN single point, 6 runs (8 atoms, spin-polarised): from 1.9 min (2,016 k-points) to 25 min (2,160 k-points) on 4 vCPUs, summing to 76 min.", "r²SCAN relaxation in a fixed cell, with its SCF unconverged, 4 runs (64 atoms, 24 k-points, spin-polarised, cell with vacuum): from 83 min to 3.3 h (1 step) on 16 vCPUs, summing to 9.7 h.", "r²SCAN relaxation in a fixed cell, out of memory, 2 runs (64 atoms, 24 k-points, spin-polarised, cell with vacuum): 4 to 5 s each on 32 vCPUs (AMD EPYC).", "Together these used 200 vCPU-hours.", "These runs were for 7 cuts of its faces together."]}}